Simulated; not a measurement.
{"formula": "K3PaSe8", "space_group": "I-42m", "property": "relaxed structure and formation energy", "method": {"name": "r²SCAN+rVV10", "program": "dft", "known_error": "On compounds of Pa to Cm in our tests, with or without rVV10, it missed over 50 measured formation enthalpies by 0.07 to 0.08 eV per atom and 147 volumes by 2.2% on average. Its competing phases and elements may have used any of our builds. Put on one zero, their energies agreed within 0.13 meV per atom in nine of ten, but about one magnetic run in fifty ended in another state."}, "notes": ["A learned potential took the relaxation's first steps, and DFT finished it. No distortion of lower symmetry was looked for, except any that an order of spins or orbitals brings, so the crystal may be unstable against one.", "The values with spin–orbit coupling rest on a further run, with no atom moved. All the others leave it out. With Pa to Cm we haven't tested the coupling's effect on the formation energy against measurement, and it can differ much between functionals and between programs.", "The hull is built from a list of measured and predicted phases of these elements, in the same method. Most of those were relaxed by a learned potential and then loosely by DFT, which in a few left the potential's cell as it was.", "In our tests the cohesive energies of Th to Cm missed by up to 1 eV per atom.", "A label such as K1 counts that element's sites, in the structure's order.", "The formation energy is relative to bcc K, tetragonal Pa and trigonal Se.", "Our list of phases has no other structure of this formula, so none was compared.", "Few compounds of Pa have been made, so a missing competing phase is likelier than usual.", "Protactinium has no stable isotope, so this crystal is radioactive.", "The gap in r²SCAN+rVV10 is typically 20 to 30% too narrow, by our tests.", "With spin–orbit coupling a gap in r²SCAN+rVV10 is usually too narrow, so it needn't be nearer the real one than the gap without."], "structure": {"cell": {"a": 8.638, "c": 9.974}, "sites": [["K", "2a", 0, 0, 0], ["K", "4d", 0, 0.5, 0.25], ["Pa", "2b", 0, 0, 0.5], ["Se", "8i", 0.146, 0.146, 0.2804], ["Se", "8i", 0.2334, 0.2334, 0.4942]], "relaxed_in": "r²SCAN+rVV10", "before_relaxation": {"source": "a guess, made by putting other elements into another crystal's structure, and relaxing or resizing it with learned potentials", "space_group": "I-42m", "cell": {"a": 8.815, "c": 10.13}, "sites": [["K", "2a", 0, 0, 0], ["K", "4d", 0, 0.5, 0.25], ["Pa", "2b", 0, 0, 0.5], ["Se", "8i", 0.1476, 0.1476, 0.287], ["Se", "8i", 0.2294, 0.2294, 0.5001]]}}, "values": {"formation_energy_eV_per_atom": -1.073, "energy_above_hull_meV_per_atom": 2, "cohesive_energy_eV_per_atom": 3.68, "band_gap_eV": 1.39, "gap_is_direct": false, "least_direct_gap_eV": 1.45, "density_g_per_cm3": 4.37, "volume_Å3_per_atom": 31.01, "magnetic_order": "none", "formation_energy_with_spin_orbit_eV_per_atom": -1.078, "band_gap_with_spin_orbit_eV": 1.21, "least_direct_gap_with_spin_orbit_eV": 1.24, "dimensions_of_bonding": 3, "is_polar": false, "nearest_neighbours_Å": {"Se–Se": 2.38, "Pa–Se": 2.82, "K–Se": 3.26}, "neighbours": {"K1": "8 Se (4 at 3.26 and 4 at 3.32 Å)", "K2": "12 Se (4 at 3.32, 4 at 3.91 and 4 at 3.98 Å)", "Pa": "8 Se (4 at 2.82 and 4 at 2.85 Å)", "Se1": "1 Se at 2.38 Å, 1 Pa at 2.82 Å and 3 K at 3.32 Å", "Se2": "1 Se at 2.38 Å, 1 Pa at 2.85 Å and 5 K (1 at 3.26, 2 at 3.91 and 2 at 3.98 Å)"}, "lowest_mixture_of_other_formulas": [{"formula": "K3PaSe4", "space_group": "P2/c", "share_of_atoms": 0.667, "formation_energy_eV_per_atom": -1.612, "structure_is_by_analogy": true}, {"formula": "Se", "share_of_atoms": 0.333}], "energy_above_that_mixture_meV_per_atom": 2}, "notes_on_the_results": {"notes": ["The relaxed crystal is itself among the listed phases, one built by analogy with a form of Rb₃PaSe₈.", "No moments survive from a start with parallel spins.", "The band gap is indirect, from the zone-boundary point k = (0.5, 0.5, 0) to the zone-boundary point k = (0.5, 0, 0.5). The least direct gap lies at the zone-boundary point k = (0.5, 0.5, 0). Here k is in the reciprocal axes of the conventional cell."]}, "run_times": {"relaxation_and_ground_state": ["The learned potential PET-MAD, first guess at the structure, which DFT may not use (12 atoms): 15 s on 4 vCPUs (AMD EPYC).", "r²SCAN+rVV10 single point, 3 runs (12 atoms): from 13 s (16 k-points) to 58 s (3×3×3 k-mesh, spin-polarised) on 4 vCPUs (Intel Xeon), summing to 1.8 min.", "r²SCAN+rVV10 relaxation (12 atoms, 3×3×3 k-mesh, 6 steps): 42 s on 4 vCPUs (Intel Xeon).", "r²SCAN+rVV10 single point with band energies (12 atoms, 3×3×3 k-mesh, bands at 39 k-points): 9 s on 16 vCPUs (AMD EPYC).", "r²SCAN+rVV10 single point with band energies, 2 runs (12 atoms, 3×3×3 k-mesh): 29 s (bands at 15 k-points) and 39 s (bands at 27 k-points) on 4 vCPUs (Intel Xeon).", "r²SCAN+rVV10+SOC single point with band energies, 2 runs (12 atoms, 16 k-points): 14 s (with a search for the band edges over many further k-points) and 19 s (bands at 8 k-points) on 16 vCPUs.", "Together these used 27 vCPU-minutes."]}}